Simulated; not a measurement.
{"material": "amorphous Hf₅₀Ba₂₄Si₁₈Zr₈ oxynitride with 22% N", "nominal_atomic_percent": {"Ba": 9.28, "Hf": 19.34, "N": 13.49, "O": 47.83, "Si": 6.96, "Zr": 3.09}, "how_its_cells_were_made": "The learned potential PET-MAD-S 1.6 cooled 6 melts of about 101 atoms (starting temperature 4400 to 4500 K) at 97 to 99 K/ps, with its pressure corrected to DFT's, to 45% of their starting temperature, and then to 300 K in a few ps. VASP, in r²SCAN+rVV10 without spin, then relaxed each glass's atoms and volume at 0 K. Springs kept the hot anions from pairing. So fast a quench leaves more disorder than a real glass has, and the composition may really crystallise or unmix.", "cell": "Number 1 of 6. One cell's values scatter about the glass's.", "atoms_in_the_cell": {"Ba": 10, "Hf": 20, "N": 14, "O": 49, "Si": 7, "Zr": 3}, "structure": {"method": "A learned potential's quench, last relaxed in r²SCAN+rVV10 by our DFT code.", "cubic_cell_side_angstrom": 11.545, "positions_angstrom": {"Ba": [[6.43, 8.96, 2.02], [8.85, 4.19, 2.19], [2.87, 8.96, 8.2], [4.22, 10.35, 4.6], [6.22, 6.45, 7.71], [7.46, 1.82, 5.62], [10.46, 10.36, 7.93], [10.79, 7.93, 2.86], [10.16, 5.57, 6.31], [4.99, 2.29, 8.75]], "Hf": [[8.34, 4.08, 9.59], [6.68, 10.43, 7.92], [2.85, 2.92, 0.35], [4.07, 11.04, 0.46], [0.76, 9.15, 11.13], [2.96, 7.79, 1.7], [5.99, 5.04, 11.31], [8.37, 9.03, 5.21], [9.03, 6.97, 10.49], [10.92, 2.88, 8.37], [2.79, 6.61, 4.94], [5.02, 5.36, 2.66], [6.06, 1.79, 2.02], [10.51, 1.3, 11.16], [0.02, 4.61, 10.96], [1.72, 0.51, 10.13], [1.87, 1.32, 6.7], [11.07, 2.6, 4.66], [3.2, 2.3, 3.61], [3.29, 6.03, 10.65]], "N": [[0.48, 4.48, 8.87], [10.33, 9.49, 5.16], [3.1, 1.14, 1.79], [8.71, 7.04, 4.61], [0.36, 11.18, 0.03], [5.89, 3.79, 1.5], [1.04, 2.17, 11.49], [7.64, 8.72, 10.77], [0.21, 2.62, 6.52], [8.92, 11.43, 10.71], [8.07, 5.41, 11.35], [4.0, 4.21, 4.15], [4.37, 6.2, 0.93], [10.07, 3.21, 10.48]], "O": [[6.38, 8.16, 4.72], [8.75, 6.11, 8.75], [5.58, 6.9, 10.28], [5.62, 8.89, 8.75], [7.5, 2.2, 10.08], [6.83, 6.38, 2.69], [3.13, 1.15, 5.24], [2.41, 7.71, 11.17], [4.06, 5.66, 6.29], [1.66, 6.34, 3.0], [10.15, 8.89, 11.12], [10.07, 0.66, 4.62], [4.2, 4.03, 10.66], [5.04, 9.31, 11.33], [8.15, 0.39, 8.14], [1.29, 5.89, 6.12], [0.62, 9.11, 9.16], [0.71, 11.31, 5.83], [2.82, 2.98, 7.5], [9.31, 3.46, 4.69], [2.27, 3.8, 2.22], [1.15, 8.64, 1.57], [11.41, 1.05, 9.18], [1.95, 4.81, 11.4], [1.09, 1.78, 3.58], [7.91, 1.62, 2.68], [5.67, 3.47, 6.46], [5.19, 1.59, 3.71], [11.39, 4.9, 1.54], [10.89, 6.45, 10.86], [3.74, 9.65, 1.98], [2.39, 0.18, 8.22], [3.55, 1.25, 10.75], [2.61, 10.32, 10.72], [6.27, 11.45, 9.67], [3.11, 6.19, 8.68], [11.45, 10.8, 3.1], [7.81, 10.54, 3.94], [4.07, 7.15, 3.38], [5.88, 0.08, 1.06], [8.82, 10.02, 1.47], [6.39, 4.47, 9.36], [9.11, 3.5, 7.8], [5.69, 11.19, 6.53], [10.41, 1.39, 1.66], [8.07, 9.19, 7.17], [0.29, 4.36, 4.0], [2.83, 8.38, 5.61], [6.28, 5.45, 4.94]], "Si": [[7.73, 0.65, 9.74], [4.96, 4.51, 5.5], [7.1, 6.74, 4.28], [1.04, 4.82, 2.65], [11.15, 10.87, 4.74], [5.98, 8.51, 10.33], [8.84, 9.85, 11.36]], "Zr": [[9.14, 0.04, 2.78], [0.95, 0.69, 1.82], [2.06, 4.82, 7.63]]}}, "density": {"method": "The volume that VASP's r²SCAN+rVV10 gave after the learned potential's quench.", "known_error": "It was 4% from the measured density (root mean square) in 45 oxide glasses and dense films.", "g_per_cm3": 6.9}, "thermal_conductivity": {"method": "Calculated by the harmonic theory of Allen and Feldman, in r²SCAN+rVV10 without spin, by our plane-wave PAW DFT code. That relaxed the cell's atoms again at its volume, to 0.003 eV/Å, and found its force constants by perturbation theory, at 500 eV and Γ. They were interpolated to 4×4×4 wavevectors, with the long-ranged forces of the Born charges. A mode's diffusivity sums its couplings to the others by the heat flux, and we gave that sum's delta function a Gaussian's standard deviation of 1 meV, which is four spacings of the lower half of the modes. The modes have Bose–Einstein statistics, and the structure is frozen at every temperature. Anharmonicity, the long free paths of sound waves, any electrons' heat and a film's interfaces are left out.", "known_error": "It usually reads low, and it failed its check on films. For about 55 bulk oxide glasses at room temperature, it gave a median 0.8 of the measured value, and 0.65 to 1.1 for eight in ten. About a quarter of those were measured as diffusivities, which we multiplied by our own heat capacities. For 19 oxide and nitride films the median was 0.8 too, but that range was 0.5 to 1.6, and it predicted the changes between one laboratory's films no better than assuming none. In–Zn and In–Ga–Zn oxides read 0.45 to 0.75, and no oxide of Hf or Zr could be checked. Other temperatures are nearly unchecked, and the cold values can be much lower still, as Si₃N₄'s was at 100 K.", "at_300_k_w_per_m_k": 0.568, "along_x_y_and_z_at_300_k_w_per_m_k": [0.549, 0.565, 0.589], "by_temperature_w_per_m_k": {"100 K": 0.321, "150 K": 0.413, "200 K": 0.481, "250 K": 0.531, "300 K": 0.568, "400 K": 0.614, "500 K": 0.641, "600 K": 0.657}}, "dielectric_response": {"method": "Perturbation theory in r²SCAN+rVV10 by our DFT code, on a shifted 2×2×2 mesh, with the ions' part from the harmonic modes at Γ. One soft mode can dominate that part in a cell.", "known_error": "These weren't themselves checked against measurements. In 356 oxide cells both constants were a median 2% above those of a method in VASP, whose static constant erred by about 25% against measured oxides. That one was 1.6 to 1.8 times too high for five of nine films with much La or Zr, and only 0.4 to 0.6 of the four highest measured constants, those of Nb₂O₅, SrTa₂O₆, LaLuO₃ and a bismuth borate.", "electronic_dielectric_constant": 4.1, "static_dielectric_constant": 15.8, "mean_born_charges_e": {"Ba": 2.83, "Hf": 4.41, "N": -2.84, "O": -2.32, "Si": 3.26, "Zr": 4.79}}, "run_times": ["r²SCAN+rVV10 relaxation, perturbation theory with a field and Allen–Feldman sums in our DFT code (103 atoms): 897 s on 16 vCPUs (AMD EPYC)."]}